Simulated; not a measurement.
{"formula": "Ba3LuRu2O9", "space_group": "P6_3/mmc", "property": "infrared spectrum", "method": {"name": "r²SCAN, from the harmonic vibrations at Γ and the Born charges, with those charges from Berry phases, and with the electronic permittivity in HSE06", "program": "dft", "known_error": "In our tests of r²SCAN on 200 measured infrared and Raman lines of 41 crystals, half of the frequencies were within 1.6% and nine in ten within 7%, soft ones worst, but no intensity was compared with a measurement; none of those tests was on a magnet."}, "notes": ["In our tests HSE06's electronic permittivity was 5% below the measured one in MnO, and 7 to 25% below PBEsol+U's in four oxides.", "By symmetry, the optical modes are 5A1g + 6E1g + 8E2g, seen in Raman spectra alone; 6A2u + 8E1u, seen in infrared spectra alone; and A1u + 2A2g + 6B1g + 2B1u + B2g + 6B2u + 7E2u, seen in neither.", "Only a few kinds of bond are examined in naming a mode's motion, so it may also stretch others.", "The lines are at their harmonic, transverse frequencies. Stability away from Γ wasn't calculated. Intensities are areas, averaged over directions and for a mole of the formula as it's written. A relative one has the largest as 100, and is null where symmetry forbids the line. Brackets give the direction of the field that is absorbed. Only the main shares of the kinetic energy are given.", "The remaining notes are on the crystal's structure and ground state.", "r²SCAN can choose the wrong magnetic order, or give one to a crystal that really has none."], "caution": "The crystal's structure or ground state is in some doubt; see the notes after the results.", "structure": {"cell": {"a": 5.881, "c": 14.334}, "sites": [["Ba", "2b", 0, 0, 0.25], ["Ba", "4f", "1/3", "2/3", 0.0959], ["Lu", "2a", 0, 0, 0], ["Ru", "4f", "1/3", "2/3", 0.6608], ["O", "6h", 0.5111, 0.0222, 0.25], ["O", "12k", 0.1742, 0.3484, 0.587]], "relaxed_in": "r²SCAN", "starting_structure": "a calculated one from the Materials Project"}, "values": {"infrared_active_lines": 14, "strongest_line_cm-1": 601, "its_intensity_km_per_mol": 4011, "total_intensity_km_per_mol": 16580, "highest_polar_longitudinal_frequency_cm-1": 726, "lines": [{"frequency_cm-1": 55, "symmetry": "E2u", "relative_intensity": null, "raman_active": false, "kinetic_energy": "Ba 39%, Lu 29%, O 19%"}, {"frequency_cm-1": 66, "symmetry": "E2g", "relative_intensity": null, "raman_active": true, "kinetic_energy": "Ba 81%"}, {"frequency_cm-1": 72, "symmetry": "B1g", "relative_intensity": null, "raman_active": false, "kinetic_energy": "Ba 99%"}, {"frequency_cm-1": 73, "symmetry": "A2g", "relative_intensity": null, "raman_active": false, "kinetic_energy": "O 100%", "motion": "turns Ru₂O₉ groups"}, {"frequency_cm-1": 77, "symmetry": "A2u (∥ c)", "relative_intensity": 5, "raman_active": false, "kinetic_energy": "Ba 76%"}, {"frequency_cm-1": 82, "symmetry": "E1g", "relative_intensity": null, "raman_active": true, "kinetic_energy": "O 45%, Ba 41%", "motion": "turns Ru₂O₉ groups"}, {"frequency_cm-1": 86, "symmetry": "A1g", "relative_intensity": null, "raman_active": true, "kinetic_energy": "Ba 99%"}, {"frequency_cm-1": 89, "symmetry": "B2u", "relative_intensity": null, "raman_active": false, "kinetic_energy": "Ba 98%"}, {"frequency_cm-1": 94, "symmetry": "E1u (⊥ c)", "relative_intensity": 1, "raman_active": false, "kinetic_energy": "Ba 88%"}, {"frequency_cm-1": 106, "symmetry": "E2g", "relative_intensity": null, "raman_active": true, "kinetic_energy": "Ba 99%"}, {"frequency_cm-1": 109, "symmetry": "E1g", "relative_intensity": null, "raman_active": true, "kinetic_energy": "Ba 59%, O 35%"}, {"frequency_cm-1": 110, "symmetry": "B1g", "relative_intensity": null, "raman_active": false, "kinetic_energy": "Ba 100%"}, {"frequency_cm-1": 110, "symmetry": "E2u", "relative_intensity": null, "raman_active": false, "kinetic_energy": "Ba 60%, O 20%"}, {"frequency_cm-1": 111, "symmetry": "A2u (∥ c)", "relative_intensity": 4, "raman_active": false, "kinetic_energy": "Ba 71%, Ru 19%"}, {"frequency_cm-1": 114, "symmetry": "E1u (⊥ c)", "relative_intensity": 16, "raman_active": false, "kinetic_energy": "Ba 64%"}, {"frequency_cm-1": 130, "symmetry": "B1u", "relative_intensity": null, "raman_active": false, "kinetic_energy": "O 100%", "motion": "turns Ru₂O₉ groups"}, {"frequency_cm-1": 134, "symmetry": "E2g", "relative_intensity": null, "raman_active": true, "kinetic_energy": "O 57%, Ru 25%, Ba 18%", "motion": "shifts Ru₂O₉ groups"}, {"frequency_cm-1": 141, "symmetry": "B2u", "relative_intensity": null, "raman_active": false, "kinetic_energy": "Lu 86%"}, {"frequency_cm-1": 150, "symmetry": "B2g", "relative_intensity": null, "raman_active": false, "kinetic_energy": "O 100%", "motion": "bends Ru₂O₉ groups"}, {"frequency_cm-1": 152, "symmetry": "B1g", "relative_intensity": null, "raman_active": false, "kinetic_energy": "Ru 75%, O 25%", "motion": "shifts Ru₂O₉ groups"}, {"frequency_cm-1": 174, "symmetry": "E2g", "relative_intensity": null, "raman_active": true, "kinetic_energy": "O 75%, Ru 23%", "motion": "bends Ru₂O₉ groups"}, {"frequency_cm-1": 174, "symmetry": "E1u (⊥ c)", "relative_intensity": 29, "raman_active": false, "kinetic_energy": "Lu 50%, O 31%, Ru 17%"}, {"frequency_cm-1": 178, "symmetry": "E2u", "relative_intensity": null, "raman_active": false, "kinetic_energy": "Lu 58%, O 35%"}, {"frequency_cm-1": 180, "symmetry": "A2u (∥ c)", "relative_intensity": 19, "raman_active": false, "kinetic_energy": "Lu 68%"}, {"frequency_cm-1": 201, "symmetry": "A1u", "relative_intensity": null, "raman_active": false, "kinetic_energy": "O 100%", "motion": "bends Ru₂O₉ groups"}, {"frequency_cm-1": 206, "symmetry": "E1u (⊥ c)", "relative_intensity": 6, "raman_active": false, "kinetic_energy": "O 88%", "motion": "bends Ru₂O₉ groups"}, {"frequency_cm-1": 241, "symmetry": "A2g", "relative_intensity": null, "raman_active": false, "kinetic_energy": "O 100%", "motion": "bends Ru₂O₉ groups"}, {"frequency_cm-1": 254, "symmetry": "B1u", "relative_intensity": null, "raman_active": false, "kinetic_energy": "O 100%", "motion": "bends Ru₂O₉ groups"}, {"frequency_cm-1": 258, "symmetry": "E1g", "relative_intensity": null, "raman_active": true, "kinetic_energy": "Ru 67%, O 33%", "motion": "bends Ru₂O₉ groups"}, {"frequency_cm-1": 258, "symmetry": "E2u", "relative_intensity": null, "raman_active": false, "kinetic_energy": "O 85%", "motion": "bends Ru₂O₉ groups"}, {"frequency_cm-1": 283, "symmetry": "E1u (⊥ c)", "relative_intensity": 17, "raman_active": false, "kinetic_energy": "O 87%", "motion": "bends Ru₂O₉ groups"}, {"frequency_cm-1": 286, "symmetry": "E2u", "relative_intensity": null, "raman_active": false, "kinetic_energy": "Ru 53%, O 46%", "motion": "bends Ru₂O₉ groups"}, {"frequency_cm-1": 290, "symmetry": "A1g", "relative_intensity": null, "raman_active": true, "kinetic_energy": "Ru 57%, O 43%", "motion": "bends Ru₂O₉ groups"}, {"frequency_cm-1": 296, "symmetry": "B2u", "relative_intensity": null, "raman_active": false, "kinetic_energy": "Ru 51%, O 37%", "motion": "bends Ru₂O₉ groups"}, {"frequency_cm-1": 324, "symmetry": "A2u (∥ c)", "relative_intensity": 31, "raman_active": false, "kinetic_energy": "O 71%, Ru 29%", "motion": "bends Ru₂O₉ groups"}, {"frequency_cm-1": 325, "symmetry": "E2g", "relative_intensity": null, "raman_active": true, "kinetic_energy": "O 87%", "motion": "bends Ru₂O₉ groups"}, {"frequency_cm-1": 332, "symmetry": "E1g", "relative_intensity": null, "raman_active": true, "kinetic_energy": "O 92%", "motion": "bends Ru₂O₉ groups"}, {"frequency_cm-1": 352, "symmetry": "E1u (⊥ c)", "relative_intensity": 10, "raman_active": false, "kinetic_energy": "O 86%", "motion": "bends Ru₂O₉ groups"}, {"frequency_cm-1": 353, "symmetry": "E2g", "relative_intensity": null, "raman_active": true, "kinetic_energy": "O 92%", "motion": "bends Ru₂O₉ groups"}, {"frequency_cm-1": 360, "symmetry": "B1g", "relative_intensity": null, "raman_active": false, "kinetic_energy": "O 93%", "motion": "bends Ru₂O₉ groups"}, {"frequency_cm-1": 393, "symmetry": "B2u", "relative_intensity": null, "raman_active": false, "kinetic_energy": "O 70%, Ru 30%", "motion": "bends Ru₂O₉ groups"}, {"frequency_cm-1": 401, "symmetry": "E2u", "relative_intensity": null, "raman_active": false, "kinetic_energy": "O 100%", "motion": "stretches Ru–O antisymmetrically"}, {"frequency_cm-1": 401, "symmetry": "A1g", "relative_intensity": null, "raman_active": true, "kinetic_energy": "O 66%, Ru 33%", "motion": "bends Ru₂O₉ groups"}, {"frequency_cm-1": 402, "symmetry": "E1g", "relative_intensity": null, "raman_active": true, "kinetic_energy": "O 100%", "motion": "stretches Ru–O antisymmetrically"}, {"frequency_cm-1": 463, "symmetry": "A2u (∥ c)", "relative_intensity": 41, "raman_active": false, "kinetic_energy": "O 84%", "motion": "stretches Ru–O"}, {"frequency_cm-1": 502, "symmetry": "B1g", "relative_intensity": null, "raman_active": false, "kinetic_energy": "O 85%", "motion": "stretches Ru–O"}, {"frequency_cm-1": 525, "symmetry": "E1u (⊥ c)", "relative_intensity": 61, "raman_active": false, "kinetic_energy": "O 82%, Ru 18%", "motion": "stretches Ru–O"}, {"frequency_cm-1": 526, "symmetry": "E2g", "relative_intensity": null, "raman_active": true, "kinetic_energy": "O 84%, Ru 16%", "motion": "stretches Ru–O"}, {"frequency_cm-1": 581, "symmetry": "E2u", "relative_intensity": null, "raman_active": false, "kinetic_energy": "O 95%", "motion": "stretches Ru–O antisymmetrically"}, {"frequency_cm-1": 595, "symmetry": "E1g", "relative_intensity": null, "raman_active": true, "kinetic_energy": "O 96%", "motion": "stretches Ru–O antisymmetrically"}, {"frequency_cm-1": 599, "symmetry": "B2u", "relative_intensity": null, "raman_active": false, "kinetic_energy": "O 91%", "motion": "stretches Ru–O symmetrically"}, {"frequency_cm-1": 601, "symmetry": "E1u (⊥ c)", "relative_intensity": 100, "raman_active": false, "kinetic_energy": "O 96%", "motion": "stretches Ru–O antisymmetrically"}, {"frequency_cm-1": 601, "symmetry": "A1g", "relative_intensity": null, "raman_active": true, "kinetic_energy": "O 94%", "motion": "stretches Ru–O symmetrically"}, {"frequency_cm-1": 613, "symmetry": "E2g", "relative_intensity": null, "raman_active": true, "kinetic_energy": "O 96%", "motion": "stretches Ru–O antisymmetrically"}, {"frequency_cm-1": 626, "symmetry": "A2u (∥ c)", "relative_intensity": 73, "raman_active": false, "kinetic_energy": "O 99%", "motion": "stretches Ru–O symmetrically"}, {"frequency_cm-1": 716, "symmetry": "B2u", "relative_intensity": null, "raman_active": false, "kinetic_energy": "O 94%", "motion": "stretches Ru–O symmetrically"}, {"frequency_cm-1": 779, "symmetry": "B1g", "relative_intensity": null, "raman_active": false, "kinetic_energy": "O 95%", "motion": "stretches Ru–O symmetrically"}, {"frequency_cm-1": 785, "symmetry": "A1g", "relative_intensity": null, "raman_active": true, "kinetic_energy": "O 95%", "motion": "stretches Ru–O symmetrically"}]}, "ground_state": {"method": "r²SCAN", "program": "dft", "energy_above_hull_meV_per_atom": 0, "magnetic_order": "antiferromagnetic"}, "notes_on_the_results": {"notes": ["The Born charges, as means over directions and each element's atoms, are 2.84 for Ba, 5.83 for Lu, 4.51 for Ru and −2.60 for O. A line's dipole needn't follow from the mean Born charges, since their principal values run from 1.62 to 3.16 for Ba and from −5.09 to −1.60 for O.", "The remaining notes are on the crystal's structure and ground state.", "Without a U, the gap in r²SCAN of a compound with moments on an open d shell can be several times too narrow.", "The ground state leaves out spin–orbit coupling, which is strong on Ru, and can change or remove the moments, and with them the order and any gap."]}, "run_times": {"this_property": ["r²SCAN finite-difference Γ-point phonons with their ground state (30 atoms, 147 k-points, spin-polarised): 26 min on 16 vCPUs (AMD EPYC).", "r²SCAN single point with Berry-phase polarisation, 15 runs (30 atoms, 147 k-points, spin-polarised): 28 s to 2.1 min each on 16 vCPUs (AMD EPYC), summing to 17 min.", "HSE06 single point (30 atoms, 32 k-points, spin-polarised): 1.9 min on 16 vCPUs (AMD EPYC).", "HSE06 DFPT permittivity and Born charges with their ground state (30 atoms, 32 k-points, further k-points of its own for the field's response, spin-polarised): 13 min on 32 vCPUs (AMD EPYC).", "Together these used 19 vCPU-hours."]}}